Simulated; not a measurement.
{"formula": "CrAlB4", "space_group": "Immm", "property": "magnetocrystalline anisotropy and orbital moments", "method": {"name": "r²SCAN with spin–orbit coupling, in the projected form, by second variation, summed by tetrahedra", "program": "dft", "known_error": "On 20 ferromagnetic metals in our tests, given their measured structures and orders, it had the measured easy direction for 16 and the anisotropy constant within a factor of two for 10, but another order can reverse its sign. r²SCAN has no unique form for spins that can tilt. On 60 random magnets with small cells, in the DFT code but with smearing, older PAW data and coarser k-meshes, the spin–orbit part in its multicollinear form, which we trust less, differed from the projected form's by a median of 21%, and had the other sign for 6. In the projected form, second variation came within 10% of self-consistent runs for 56 of the 58 of those that had both."}, "notes": ["The anisotropy is for 0 K, and includes the dipolar energy. We haven't tested the orbital moments against measurements.", "The remaining notes are on the crystal's structure and ground state.", "r²SCAN puts the magnetic metals Cr, Fe and Co too low in energy beside many of their compounds, so one that has been made can seem unstable, most of all where that element is among its competing phases.", "r²SCAN can give a metal moments that are too large, or that the real one lacks, and can choose the wrong order."], "values": {"anisotropy_constant_MJ_per_m3": 0.053, "anisotropy_energy_meV_per_magnetic_atom": 0.016, "easy_axis": "c", "hard_axis": "b", "direction_is_clear_of_the_k_point_error": true, "orbital_moments_μB": {"spins along c": {"Cr": -0.014}, "spins along a": {"Cr": -0.016}}}, "structure": {"cell": {"a": 2.99, "b": 5.128, "c": 6.331}, "sites": [["Cr", "2a", 0, 0, 0], ["Al", "2c", 0.5, 0.5, 0], ["B", "8l", 0, 0.3335, 0.2469]], "relaxed_in": "r²SCAN", "starting_structure": "a calculated one from the Alexandria database"}, "ground_state": {"method": "r²SCAN", "program": "dft", "energy_above_hull_meV_per_atom": 31, "magnetic_order": "antiferromagnetic"}, "notes_on_the_results": {"notes": ["In the calculated order, spins are parallel out to 2.99 Å, and opposed in all of the Cr–Cr pairs at 4.34 Å and in none at 5.13 Å. The real crystal's pattern can be another.", "Spin–orbit coupling is added to the collinear state by second variation. In r²SCAN the spin moments within atomic spheres are Cr ±2.12 μB.", "The easiest direction is c. Spins along a cost 0.0159 meV per magnetic atom more, and along b, the hardest, 0.1214. The barrier between the first two is K = 0.053 MJ/m³, to within about 0.009 from the k-points and how they are summed.", "In meV per magnetic atom, the energy along a less that along c is made of +0.052 from spin–orbit coupling in second variation with smearing, +0.000 from removing the smearing and −0.035 from the dipolar fields between the atoms (without a sample's shape). Half the change in each element's spin–orbit energy is Cr +0.053, Al −0.002, B +0.000. That splits what two elements cause together equally between them, and would add up to the first part if second order were exact.", "Orbital moments are means over a site's atoms, projected on orthogonalised (Löwdin) atomic orbitals, in second variation, and positive where parallel to the atom's spin.", "The dipolar part is summed over the spin density of the run without spin–orbit coupling. It leaves out each atom's field on itself, taking an atom to be all the points that lie nearest to it. With touching spheres as the atoms, it would be −0.036 meV per magnetic atom, in place of −0.035.", "In its projected form, r²SCAN sees the spin density only along the direction that is being tested, so a tilt of the spins away from that direction has no exchange field.", "The finest k-mesh has 3,744 points. The directions' energies are summed on it by tetrahedra, which have no smearing but converge more slowly with the k-mesh. The density, the spin and orbital moments and the elements' shares have a Gaussian smearing of 0.1 eV. The PAW data and the cutoff, of 528 eV, are the defaults of the DFT code."]}, "run_times": {"this_property": ["r²SCAN single point (12 atoms, 468 k-points, spin-polarised): 13 s on 4 vCPUs (Intel Xeon).", "NumPy and SciPy, dipolar sum over the spin density: 4 s on 4 vCPUs (Intel Xeon).", "r²SCAN single point with force-theorem magnetic anisotropy, continued from the converged state (12 atoms, 468 k-points, 3,744-point k-mesh for the non-self-consistent bands, spin-polarised): 2.8 min on 4 vCPUs (Intel Xeon).", "Together these used 12 vCPU-minutes."]}}